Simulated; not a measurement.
{"formula": "La4Ag3Au", "space_group": "P4/mmm", "property": "Mössbauer parameters", "of": {"nucleus": "197Au"}, "method": {"name": "r²SCAN", "program": "dft", "known_error": "Those of linear gold(I) were 11 to 38% too small, and those of square-planar gold(III) up to 1.9 mm/s off, most of all where the measured one is near zero."}, "notes": ["Spin–orbit coupling is left out, which can move the gradients at and beside Au. In our tests it moved some heavy elements' by next to nothing, and Bi's in Bi₂Se₃ by over half.", "The line was fitted to shifts from −1.47 to +2.45 mm/s, so one outside that range may be further off."], "caution": "The crystal's structure or ground state is in some doubt; see the notes after the results.", "structure": {"cell": {"a": 3.806, "c": 15.226}, "sites": [["La", "2g", 0, 0, 0.1263], ["La", "2g", 0, 0, 0.3798], ["Ag", "1c", 0.5, 0.5, 0], ["Ag", "2h", 0.5, 0.5, 0.2498], ["Au", "1d", 0.5, 0.5, 0.5]], "relaxed_in": "r²SCAN", "starting_structure": "a calculated one from the Alexandria database"}, "values": {"sites": {"Au": {"isomer_shift_mm_per_s": null, "quadrupole_splitting_mm_per_s": -0.32, "Vzz_1e21_V_per_m2": -3.02, "asymmetry": 0, "Vzz_axis": "along c"}}}, "ground_state": {"method": "r²SCAN", "program": "dft", "energy_above_hull_meV_per_atom": 21, "magnetic_order": "none"}, "notes_on_the_results": {"notes": ["The parameters are for atoms at rest. Velocities are for the γ ray of 77.3 keV. The splitting has the sign of eQVzz, for the ground level's tabulated quadrupole moment Q of +547 mb (Stone, IAEA, INDC(NDS)-0833, 2021).", "At Au the isomer shift comes out as +6.60 mm/s.", "By Löwdin's projections in the DFT code, Au's d orbitals hold 9.58 electrons, and dxy + dx²−y² − (dxz + dyz)/2 − dz² is 0.00, with z along the axis of Vzz. These counts move charge from anions to cations, so they compare only between sites with like neighbours, and to about 0.03 electron. A positive imbalance makes Vzz more positive, but uneven p orbitals, which aren't counted, often outweigh it.", "The isomer shift is against a source in Pt, from the density at the nucleus by a straight line that is fitted to the measured shifts of 12 sites. It misses those by nearly a fifth of their range, so the shift isn't given as a value.", "The remaining notes are on the crystal's structure and ground state.", "The crystal lies 21 meV per atom above another structure of this formula, one from OQMD in space group Pm."]}, "run_times": {"this_property": ["r²SCAN single point with electric field gradients (8 atoms, 1,800 k-points): 82 s on 4 vCPUs (Intel Xeon).", "r²SCAN single point with electric field gradients on a coarser k-mesh as a check (8 atoms, 864 k-points): 74 s on 4 vCPUs (Intel Xeon).", "r²SCAN single point (8 atoms, 392 k-points): 37 s on 4 vCPUs (Intel Xeon).", "Together these used 13 vCPU-minutes."]}}